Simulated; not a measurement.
{"formula": "C12H18N2S4", "space_group": "P2_1/c", "property": "orbital make-up of the electronic states", "method": {"name": "r²SCAN+rVV10, with Löwdin's projections of the states", "program": "our DFT code", "known_error": "In our tests on 61 crystals, our DFT code and VASP agreed within 0.05 eV on a centre and 1 point on a share nine times in ten, but another choice of orbitals often changes a share by 10 to 60% of itself, and typically moves a centre by 0.1 eV, or by 0.3 for an early metal's d and 0.7 for a metal's p."}, "notes": ["Our DFT code projects the states on free atoms' orbitals, made orthogonal by Löwdin's method, and our own script averages over energy, so counts and shares are approximate.", "A shell's centre is the mean energy of the middle 80% of its filled states, over all its element's atoms, and its marks are the means around their 10% and 90% points. Its count includes its share of the bonds, so a formally empty shell has one too.", "Energies are from the valence-band top, and states are counted down to −12 eV. A shell may have gaps between its marks, so its centre is a mean and needn't be a level. Weight in a distant band can pull a mark far out, and the centre too.", "The shares of the highest filled and the lowest empty state are means over any states that are degenerate with them. Those within 0.3 eV can differ, since a flatter band nearby can outweigh that state.", "The rest of the states lies in shells that aren't named, such as most elements' outer s, or in no orbital, as between the atoms.", "The remaining notes are on the crystal's structure and ground state.", "In a crystal of molecules, the gap in r²SCAN+rVV10 was typically 35 to 45% narrower than by G₀W₀ in our tests."], "caution": "Some of these results are doubtful; see the notes after them.", "structure": {"cell": {"a": 8.094, "b": 10.299, "c": 9.706, "beta": 119.19}, "sites": [["C", "4e", 0.051, 0.017, 0.4659], ["C", "4e", 0.2416, 0.5367, 0.0128], ["C", "4e", 0.2603, 0.0267, 0.9586], ["C", "4e", 0.2576, 0.5226, 0.7336], ["C", "4e", 0.2166, 0.1923, 0.1293], ["C", "4e", 0.3199, 0.158, 0.0388], ["H", "4e", -0.0025, 0.0884, 0.3713], ["H", "4e", 0.1085, 0.0222, 0.8775], ["H", "4e", 0.0674, 0.2132, 0.0466], ["H", "4e", 0.2921, 0.5996, 0.1161], ["H", "4e", 0.3338, 0.0028, 0.8928], ["H", "4e", 0.2887, 0.2329, 0.9493], ["H", "4e", 0.3458, 0.0398, 0.5364], ["H", "4e", 0.2751, 0.2182, 0.6964], ["H", "4e", 0.4729, 0.1595, 0.1177], ["N", "4e", 0.2176, 0.0953, 0.2387], ["S", "4e", 0.2483, 0.6402, 0.8621], ["S", "4e", 0.3228, 0.6017, 0.6047]], "relaxed_in": "r²SCAN+rVV10", "starting_structure": "a measured one from the Crystallography Open Database"}, "values": {"filled_shells": {"C 2p": {"electrons_per_atom": 2.9, "centre_eV": -5.05, "lower_mark_eV": -8.8, "upper_mark_eV": -2.0}, "H 1s": {"electrons_per_atom": 0.7, "centre_eV": -5.36, "lower_mark_eV": -10.2, "upper_mark_eV": -2.3}, "N 2p": {"electrons_per_atom": 3.7, "centre_eV": -3.2, "lower_mark_eV": -9.1, "upper_mark_eV": -0.3}, "S 3p": {"electrons_per_atom": 4.0, "centre_eV": -2.57, "lower_mark_eV": -6.8, "upper_mark_eV": -0.3}}, "shares_within_0.3_eV_of_the_valence_band_top_percent": {"S 3p": 58, "N 2p": 24, "C 2p": 11, "H 1s": 5, "the rest": 2}, "shares_within_0.3_eV_of_the_conduction_band_bottom_percent": {"C 2p": 46, "S 3p": 21, "N 2p": 10, "H 1s": 4, "the rest": 19}, "shares_of_the_highest_filled_state_percent": {"S 3p": 51, "N 2p": 31, "C 2p": 11, "H 1s": 6, "the rest": 1}, "shares_of_the_lowest_empty_state_percent": {"C 2p": 50, "S 3p": 21, "N 2p": 5, "H 1s": 5, "the rest": 20}}, "ground_state": {"method": "r²SCAN+rVV10", "program": "our DFT code", "energy_above_hull_meV_per_atom": 178, "magnetic_order": "none"}, "notes_on_the_results": {"notes": ["What a shell has below the lowest energy that is counted, as in the 2s bands of N, O and F, is left out, so its count can be short. That limit may run through a band here, so the marks and centres of H 1s may depend on it.", "The remaining notes are on the crystal's structure and ground state.", "Its volume ends 8% smaller than in the measured structure from which it began. The calculation leaves out thermal and zero-point expansion.", "Another structure of this formula, in space group P2_1/c too, made of separate C₆H₉NS₂ molecules, lies 65 meV per atom below the crystal."]}, "run_times": {"this_property": ["Our DFT code, r²SCAN+rVV10 single point with density of states (72 atoms, 36 k-points, 336-point k-mesh for the density of states): 2.6 min on 16 vCPUs (Intel Xeon)."]}}